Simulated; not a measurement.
{"property": "capture of carriers at a defect's level", "host": "SiGe, ordered as zinc blende (the real alloy is random)", "formula": "SiGe", "space_group": "F-43m", "defect": "a vacancy of Ge next to a vacancy of Si", "symbol": "v_Ge–v_Si", "level": "(+1/0)", "series": ["Capture at the levels of v_Ge–v_Si in SiGe, ordered as zinc blende (the real alloy is random)", "Capture at the (+1/0) level of v_Ge in SiGe, ordered as zinc blende (the real alloy is random), alone and with a neighbouring defect", "Capture at the (+1/0) level of v_Si in SiGe, ordered as zinc blende (the real alloy is random), alone and with a neighbouring defect"], "method": "Every value is calculated by DFT, and not measured, in our plane-wave PAW DFT code. Each is under its method's name: the screened hybrid HSE06; DD-r²SCAN, which is r²SCAN with a share of 1/ε∞ = 0.081 of unscreened exact exchange; the middle-range hybrid HISS; or plain r²SCAN, whose gap is too narrow. The cell has 216 sites, on r²SCAN's lattice, with a shifted 2×2×2 k-mesh and smooth cutoffs centred on 360 eV (HSE06 and HISS) and 390 eV (DD-r²SCAN and r²SCAN). The defect's runs and the band edges take large frozen cores for Ge. Each charge's start came from a search of many sites, shapes and spins in r²SCAN and HSE06, on an earlier build. HSE06 relaxed those starts. To find two states that a downhill path joins, one charge's structure is then given the other charge and relaxed. Each method relaxed both states at those spins, and followed each along the line through the minima, with closed shells kept unpolarised. Lower electronic states were searched for at both minima's structures, and not at the other points. The points take a looser SCF tolerance than the default, which moved a test's energy by under 0.2 meV. Where the carrier leaves its orbital on the defect, the difference of the two curves is extended as a straight line. Levels have Kumagai and Oba's correction (Phys. Rev. B 89, 195205), and count from that method's own band edges. Cross-sections follow Alkauskas, Yan and Van de Walle (Phys. Rev. B 90, 075202), on each method's anharmonic curves. All take HSE06's electron–phonon coupling with the bands within 26 meV of the edge, uncorrected for the cell's charge, and a point charge's Sommerfeld factor at HSE06's harmonic mean mass. That analysis is by our own code. There is no spin–orbit coupling, dispersion term, vibrational entropy or narrowing of the gap by vibrations.", "lab_check": {"result": "This kind missed most of the marks that were set before it was compared with measurements. Only its levels passed. The figures are HSE06's, mostly for Si, Ge and GaN, and no gate oxide or silicon nitride was checked.", "levels": "Passed in HSE06 and DD-r²SCAN, and missed in the other two. 55 of 57 were found, and missed by 0.13 eV on average (10% of the gap), and by up to 0.67. DD-r²SCAN's missed by 0.13, HISS's by 0.18 and r²SCAN's by 0.28. Differences within a host missed by 0.14 eV, which is 90% of their mean size, though those over 0.2 eV had the right sign in 93% of pairs. The only three in oxides (Ga₂O₃ and ZnO) were all about 0.4 eV too shallow (34 to 71% of their depth). HSE06's gaps of GaN and AlN are 8% too narrow, and the other hybrids' 5 to 16% too wide. Oxides' gaps may be further off.", "relaxation_energies": "Missed. 20 were too large by 0.17 eV on average (53% of the measured mean), as an offset and not a factor, and the other hybrids' were larger still. In GaN about 0.07 eV of that comes from how the measured ones are defined. Changes within a host were good to 28%, and those over 0.1 eV had the right sign in 96% of pairs. Ten phonon energies were 37% too low, largely as they leave out the ions beyond the cell.", "light": "Missed. All 16 energies were too low, by 0.45 eV on average (17%; DD-r²SCAN's missed by 12% and HISS's by 11%) and by up to 1.3 in ZnO, though changes over 0.2 eV within a host all had the right sign. Ten widths in GaN were within 11% on average, but their order was unreliable.", "cross_sections": "Missed badly. 30 of 44 got a value. The 16 that release under three times their relaxation energy were off by a median factor of 10, and by up to 10⁵. The other 14 were off by a median factor of about 6,000, and by up to 10¹⁰ or more, nearly all too low, as were all 7 at attractive centres.", "barriers": "Missed. The cross-sections' own had a value for only 11, which missed by 0.02 eV on average, or as much as their size. Of the 16 classical barriers on the curves, 8 were under 0.1 eV, and the rest were 0.12 to 2.3 eV. So a high barrier or a small cross-section here doesn't show that the real capture is slow."}, "known_error": "A random sample, of 69 levels of 25 defects, was repeated in HSE06 in a cell about twice as large, at one k-point. In gaps over 2 eV the levels moved by 0.3% of the gap on average, the relaxation energies by 1.5% of their mean and the barriers by 5% of theirs. In narrower gaps those were 1.3%, 7% and 27%, the last mostly in a few cases. Cross-sections typically moved under twofold, but at worst by over 10⁵ (in Ge). By the later, fuller set of those repeats, about one in nine distances between the minima, and one in seven Huang–Rhys factors, moved by 10% or more. Searching 26 crossings in all coordinates changed their barriers by about 20% of their mean, and lowered 5 by over 0.1 eV. In a small cell, VASP's HSE06 repeated 172 sums of the two relaxation energies to 0.3% of their mean in the wider gaps, and to 0.5% in the narrower. In one more it ended in another electronic state, and was 55% higher. A barrier that rests on an extended curve is rough. Searching 61 defects again, with three times the random moves, found a lower state at 7 of their 183 stable charges (4%).", "definitions": "Q is the mass-weighted distance along the straight line from the higher charge's minimum (x = 0) to the lower's (x = 1). A charge's relaxation energy is its energy at the other's structure above its own minimum. Its phonon energy is from the cell's curvature along Q about that minimum, and its Huang–Rhys factor counts the phonons in its relaxation. A barrier on the curves is the least classical energy at which the two states meet, with the carrier at its band's edge. Tunnelling or a crossing off the line can make a real activation energy far lower, and a repulsive centre's field adds to it. Marcus's is (released − λ)²/4λ, for the mean relaxation energy λ, where the two are within twofold. A capture is inverted if it releases more than the final charge's relaxation energy. Light's energies are vertical ones, between the level and that band's edge. They're given where they lie in the gap and both charges keep the carrier on the defect, and don't show that it glows. A width is at half height, for a Gaussian. It takes one vibration along the line for all those in the cell, and so is narrower than they would give wherever soft and stiff ones both take part. A cross-section is for direct capture by many phonons alone, into one final structure, and is the coefficient over √(3kT/m), with the density-of-states mass. It leaves out capture through excited or hydrogen-like states, other vibrations, Auger capture and light, so a real one can be far larger. The carrier is taken to be in its band, though many oxides trap holes by themselves. A host's atom between the sites, with an empty site beside it, has sometimes just swung aside by about 1 Å, with its bonds whole. A small v is a vacancy.", "notes_with_values_in_HSE06_unless_they_name_another_method": ["Some of these results are doubtful; see the notes after them."], "band_gap_eV": {"HSE06": 1.09, "DD-r²SCAN": 1.1, "HISS": 1.35, "r²SCAN": 0.77}, "level_above_valence_band_eV": {"HSE06": 0.12, "DD-r²SCAN": 0.09, "HISS": 0.23, "r²SCAN": 0.0}, "distance_between_the_minima_u½Å": {"HSE06": 2.52, "DD-r²SCAN": 2.11, "HISS": 2.78, "r²SCAN": 1.57}, "longest_move_of_an_atom_Å": {"HSE06": 0.22, "DD-r²SCAN": 0.12, "HISS": 0.22, "r²SCAN": 0.08}, "states": [{"charge": 1, "net_spin_μB": 1, "structure_in_HSE06": "A 4-fold site of Ge is empty. A 4-fold site of Si is empty. The two empty sites are 2.40 Å apart.", "relaxation_energy_eV": {"HSE06": 0.08, "DD-r²SCAN": 0.05, "HISS": 0.14, "r²SCAN": 0.03}, "phonon_energy_meV": {"HSE06": 12, "DD-r²SCAN": 11, "HISS": 13, "r²SCAN": 10}, "Huang_Rhys_factor": {"HSE06": 7.1, "DD-r²SCAN": 5.1, "HISS": 11.0, "r²SCAN": 3.0}}, {"charge": 0, "net_spin_μB": 2, "structure_in_HSE06": "A 4-fold site of Ge is empty. A 4-fold site of Si is empty. The two empty sites are 2.40 Å apart.", "relaxation_energy_eV": {"HSE06": 0.14, "DD-r²SCAN": 0.08, "HISS": 0.17, "r²SCAN": 0.03}, "phonon_energy_meV": {"HSE06": 14, "DD-r²SCAN": 12, "HISS": 14, "r²SCAN": 12}, "Huang_Rhys_factor": {"HSE06": 10.0, "DD-r²SCAN": 6.4, "HISS": 12.0, "r²SCAN": 2.3}}], "electron_capture": {"reaction": "v_Ge–v_Si(+1) + e⁻ → v_Ge–v_Si(0)", "centre": "attractive", "energy_released_eV": {"HSE06": 0.97, "DD-r²SCAN": 1.01, "HISS": 1.12, "r²SCAN": 0.77}, "barrier_rests_on_an_extended_curve_in": "HSE06, DD-r²SCAN and HISS", "barrier_on_the_curves_eV": {"HSE06": 1.51, "DD-r²SCAN": "over 2.5", "HISS": 1.59, "r²SCAN": "not found, as the level stops moving"}, "Marcus's_barrier_eV": {"HSE06": 1.67, "DD-r²SCAN": "over 2.5", "HISS": 1.46, "r²SCAN": "over 2.5"}, "emitted_light_eV": {"HSE06": 0.84, "DD-r²SCAN": 0.93, "HISS": 0.94, "r²SCAN": 0.75}, "its_width_at_0_K_eV": {"HSE06": 0.1, "DD-r²SCAN": 0.08, "HISS": 0.11, "r²SCAN": 0.03}, "absorbed_light_that_frees_the_carrier_eV": {"HSE06": 1.06, "DD-r²SCAN": 1.07, "HISS": 1.26}, "doubts_on_the_cross_section": "In HSE06 the capture releases over three times its relaxation energy, where one vibration gives far too little, and other routes usually take over. An attractive centre often captures much faster through its hydrogen-like states.", "direct_multiphonon_cross_section_at_300_K_cm²": {"HSE06": "under 1e-24", "DD-r²SCAN": "under 1e-24", "HISS": "under 1e-24"}, "in_HSE06": {"coupling_eV_per_u½Å": 0.0066, "coupling_taken_at": "v_Ge–v_Si(0)", "Sommerfeld_factor_at_300_K": 6.7}}, "hole_capture": {"reaction": "v_Ge–v_Si(0) + h⁺ → v_Ge–v_Si(+1)", "centre": "neutral", "energy_released_eV": {"HSE06": 0.12, "DD-r²SCAN": 0.09, "HISS": 0.23, "r²SCAN": 0.0}, "barrier_rests_on_an_extended_curve_in": "DD-r²SCAN", "barrier_on_the_curves_eV": {"HSE06": 0.01, "DD-r²SCAN": 0.01, "HISS": 0.06, "r²SCAN": 0.01}, "Marcus's_barrier_eV": {"HSE06": 0.0, "DD-r²SCAN": 0.0, "HISS": 0.01, "r²SCAN": 0.01}, "emitted_light_eV": {"HISS": 0.09}, "absorbed_light_that_frees_the_carrier_eV": {"HSE06": 0.26, "DD-r²SCAN": 0.17, "HISS": 0.41}, "doubts_on_the_cross_section": "A value over 9.2e-14 cm² passes what s-wave scattering allows at 300 K, so it only shows that the capture is very fast.", "direct_multiphonon_cross_section_at_300_K_cm²": {"HSE06": 2.3e-13, "DD-r²SCAN": 1.5e-13, "HISS": 8.6e-14, "r²SCAN": 1.5e-14}, "its_range_among_the_hybrids_in_decades": 0.4, "in_HSE06": {"coupling_eV_per_u½Å": 0.033, "coupling_taken_at": "v_Ge–v_Si(+1)", "Sommerfeld_factor_at_300_K": 1.0, "coefficient_at_300_K_cm³_per_s": 3.9e-06, "cross_section_cm²": {"150 K": 3e-13, "450 K": 1.7e-13}, "its_activation_energy_near_300_K_eV": -0.01}}, "agreement_between_methods": {"the_level_lies": {"in the gap's lower half": "HSE06, DD-r²SCAN, HISS and r²SCAN"}, "the_lower_barrier_on_the_curves_is": {"the hole's": "HSE06, DD-r²SCAN and HISS"}, "the_electron's_capture_is": {"inverted": "HSE06, DD-r²SCAN, HISS and r²SCAN"}, "the_hole's_capture_is": {"inverted": "HSE06, DD-r²SCAN and HISS", "not inverted": "r²SCAN"}, "range_of_λ_among_the_hybrids_as_percent_of_its_mean": 81}, "atoms_in_HSE06": {"orbital_that_takes_the_carrier": "By Löwdin's projections at x = 0.5 and one k-point, which can make like atoms differ, it has 31% on Ge3 (mostly p), 6% on Si3 (mostly p) and 6% on Ge2 (mostly p), and 21% on the half of the atoms that is furthest from the defect.", "bonds_and_near_distances_that_change_most_Å_from_+1_to_0": ["Ge2–Ge3 3.919 → 3.725", "Ge3–Ge1 3.918 → 3.725", "Ge2–Ge1 3.226 → 3.071", "Si7–Ge4 2.435 → 2.408", "Si6–Ge5 2.435 → 2.408", "Si4–Ge1 2.478 → 2.505", "Ge2–Si5 2.478 → 2.505", "Ge6–Si8 2.427 → 2.407", "Ge3–Si8 2.370 → 2.389"], "shortest_distances_between_a_vacancy's_neighbours_Å": ["Si–Si 2.87 → 2.84 (3.92 in the perfect crystal)", "Ge–Ge 3.23 → 3.07 (3.92 in the perfect crystal)", "Si–Si 3.66 → 3.68 (3.92 in the perfect crystal)", "Si–Si 3.66 → 3.68 (3.92 in the perfect crystal)", "Ge–Ge 3.92 → 3.73 (3.92 in the perfect crystal)", "Ge–Ge 3.92 → 3.73 (3.92 in the perfect crystal)"], "columns": "atom | place at x = 0, in Å from the defect's middle | move to x = 1, in Å | moments at x = 0 and 1, in μB", "nearest_atoms": ["Si1 | -0.29 -2.08 1.73 | 0.00 -0.01 -0.02 | 0.03 0.04", "Si2 | 1.73 -2.08 -0.29 | -0.02 -0.01 0.00 | 0.03 0.04", "Ge1 | 0.41 2.08 -1.87 | -0.04 0.01 0.07 | 0.00 0.04", "Ge2 | -1.87 2.08 0.41 | 0.07 0.01 -0.04 | 0.00 0.04", "Si3 | 2.10 0.67 2.10 | -0.01 0.01 -0.01 | 0.44 0.47", "Ge3 | -2.23 -0.79 -2.23 | 0.14 0.11 0.14 | 0.07 0.44", "Si4 | 1.90 0.69 -3.28 | -0.04 0.00 0.03 | 0.00 0.00", "Si5 | -3.28 0.69 1.90 | 0.03 0.01 -0.04 | 0.00 0.00", "Si6 | -3.45 -2.10 -0.66 | 0.01 0.00 -0.06 | 0.01 0.05", "Si7 | -0.66 -2.10 -3.45 | -0.06 0.00 0.01 | 0.01 0.05", "Si8 | -3.50 0.76 -3.50 | 0.03 -0.06 0.03 | 0.01 0.04", "Ge4 | -2.10 -3.47 -4.86 | 0.01 -0.01 0.00 | 0.00 0.04", "Ge5 | -4.85 -3.47 -2.10 | 0.00 -0.01 0.01 | 0.00 0.04", "Ge6 | -4.87 -0.71 -4.87 | 0.01 0.01 0.01 | 0.01 0.04"]}, "curves_in_HSE06": {"columns": "x | Q in u½Å | the cell's energy in eV above its own minimum, of v_Ge–v_Si(+1) | of v_Ge–v_Si(0). Brackets mark a point that the curve leaves out, as one charge's electrons are changing their state there or before it, and a dash one that wasn't obtained.", "points": ["-4.03 | -10.13 | 2.589 | –", "-3.04 | -7.66 | 1.412 | –", "-2.11 | -5.31 | 0.632 | –", "-1.18 | -2.98 | 0.180 | (0.420)", "0.00 | 0.00 | 0.000 | 0.139", "0.25 | 0.63 | 0.006 | 0.079", "0.50 | 1.26 | 0.024 | 0.036", "0.75 | 1.89 | 0.051 | 0.009", "1.00 | 2.52 | 0.085 | 0.000", "1.99 | 5.02 | 0.314 | 0.144", "3.03 | 7.62 | 0.756 | 0.581", "4.25 | 10.71 | (1.616) | 1.426", "5.32 | 13.40 | (2.874) | 2.670"]}, "host_crystal": {"primitive_cell_Å": ["2.7734 -2.7734 0.0000", "-2.7734 0.0000 -2.7734", "2.7734 2.7734 0.0000"], "supercell_matrix": [[3, 6, 3], [3, 0, 3], [3, 0, -3]], "nearest_image_Å": 16.6, "means_over_directions_in_HSE06": {"optical_permittivity": 12.37, "static_permittivity": 12.4}, "masses_of_one_band_and_valley_in_HSE06": {"electron": {"density_of_states": 0.33, "harmonic_mean": 0.26}, "hole": {"density_of_states": 0.46, "harmonic_mean": 0.16}}}, "notes_on_the_results": {"notes_with_values_in_HSE06_unless_they_name_another_method": ["The search for starts, in HSE06 or r²SCAN, met a state a little under its own lowest v_Ge–v_Si(0), at this charge or another, in which the host had rearranged further or another defect had formed. That state wasn't taken as a start.", "v_Ge–v_Si(0) has parallel spins that are shared among several atoms, which a hybrid's single determinant may favour too much.", "In the search for starts v_Ge–v_Si(0) had another spin within 0.1 eV, so its spin is undecided.", "In r²SCAN the search's lowest v_Ge–v_Si(0) had a net spin of 0 μB, but that method's values here are at HSE06's spin.", "In HISS the carrier moves to other atoms on the way to the valence band, and the curves follow it. Its first orbital might give a lower barrier.", "In r²SCAN the level stops moving along the line before it reaches the conduction band. An excited state, which an extended curve may follow, or other motions could still take it there, so this doesn't show that electrons are captured slowly.", "In r²SCAN a second electron changes its orbital between the two states, so a real capture probably passes through an excited state."]}, "run_times": ["HSE06 relaxation and search for lower electronic states in our DFT code, 3 runs (214 atoms): 48 to 66 s each on one H100.", "HSE06 in our DFT code: both charges' relaxations, the points of both curves, and the searches for lower electronic states (214 atoms): 446 s on one H100.", "HSE06 relaxation of the perfect supercell, and band edges in the primitive cell, in our DFT code (216 atoms): 20 s on one H200.", "HSE06 electron–phonon couplings with the band edges in our DFT code (214 atoms): 395 s on one H100.", "DD-r²SCAN in our DFT code: both charges' relaxations, the points of both curves, and the searches for lower electronic states (214 atoms): 705 s on one H100.", "DD-r²SCAN relaxation of the perfect supercell, and band edges in the primitive cell, in our DFT code (216 atoms): 28 s on one H200.", "HISS in our DFT code: both charges' relaxations, the points of both curves, and the searches for lower electronic states (214 atoms): 446 s on one H100.", "HISS relaxation of the perfect supercell, and band edges in the primitive cell, in our DFT code (216 atoms): 24 s on one H200.", "r²SCAN in our DFT code: both charges' relaxations, the points of both curves, and the searches for lower electronic states (214 atoms): 5,086 s on 32 vCPUs (Intel Xeon 6975P-C).", "r²SCAN relaxation of the perfect supercell, and band edges in the primitive cell, in our DFT code (216 atoms): 45 s on 32 vCPUs (AMD EPYC)."]}